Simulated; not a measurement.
{"formula": "Ti6MnRh5", "space_group": "Cmmm", "property": "magnetic ground state among collinear orders", "method": {"name": "r²SCAN", "program": "dft", "known_error": "On metals of V to Ni other than oxides and halides in our tests, it told rightly whether a magnet has a net moment or is an antiferromagnet in 82 of 96, made strong magnets' net moments 14% too large on average, and gave moments to 13 of 22 that have no magnetic order. Its competing phases and elements may have used any of our builds. Put on one zero, their energies agreed within 0.13 meV per atom in nine of ten, but about one magnetic run in fifty ended in another state."}, "notes": ["The moments are spins alone, and a site's is that within a sphere whose radius is about 0.4 of its atom's shortest bond.", "A label such as Ti1 counts that element's sites, in the structure's order.", "The polarisation is averaged over about 0.1 eV.", "Moments that are too large can reverse the polarisation's sign, as they do in iron.", "In our tests r²SCAN made most magnetic metals' net moments too large, a few by over half. A weak moment can be several times too large, and even a large one may not be real."], "caution": "Some of these results are doubtful; see the notes after them.", "structure": {"cell": {"a": 4.257, "b": 12.779, "c": 6.368}, "sites": [["Ti", "4k", 0, 0, 0.2396], ["Ti", "8n", 0, 0.3371, 0.2461], ["Mn", "2b", 0.5, 0, 0], ["Rh", "2c", 0.5, 0, 0.5], ["Rh", "4i", 0, 0.1679, 0], ["Rh", "4j", 0, 0.1668, 0.5]], "relaxed_in": "r²SCAN", "starting_structure": "a calculated one from the Alexandria database"}, "values": {"magnetic_order": "ferromagnetic", "kind_of_order_is_decided_in_this_method": false, "net_moment_μB_per_formula_unit": 0.38, "magnetisation_T": 0.025, "site_moments_μB": {"Ti1": -0.08, "Ti2": -0.05, "Mn": 0.59, "Rh1": 0.15, "Rh2": 0.07}, "spin_polarisation_at_fermi_level_percent": 6, "list_of_orders": [{"order": "parallel spins", "energy_meV_per_magnetic_atom": 0}, {"order": "spins opposed in none of the Mn–Mn pairs at 4.26 Å and all at 6.73 Å", "energy_meV_per_magnetic_atom": 1.1}, {"order": "spins opposed in all of the Mn–Mn pairs at 4.26 Å and half at 6.73 Å (0.2 μB on Mn)", "energy_meV_per_magnetic_atom": 3.5}, {"order": "no moments", "energy_meV_per_magnetic_atom": 4.0}]}, "ground_state": {"method": "r²SCAN", "program": "dft", "energy_above_hull_meV_per_atom": 38}, "notes_on_the_results": {"notes": ["By their coarse meshes of k-points, the list's energies can be several meV off.", "The magnetic order is undecided, since the lowest states are too close to rank with confidence. One of them has opposed spins and no net moment, and the values are for another. DFT often gives a metal weak moments that the real one lacks, so this one's may not be real.", "No state is clearly lower than this one, of those found from 12 collinear starts. The list's distances and energies, per Mn, are from rougher runs with fewer k-points, on the structure relaxed from parallel spins. With the full k-points, and relaxed only where that promised a gain, the best other state lies 1.1 meV per Mn higher."]}}